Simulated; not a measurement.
{"formula": "BaWS4", "space_group": "P2_1/c", "property": "band gap under pressure", "method": {"name": "r²SCAN+rVV10, from cells of slightly less and more volume with the shape and atoms relaxed, at 0 K", "program": "dft", "known_error": "In our tests of r²SCAN on nine mostly stiff crystals without moments, the gap's dE/d ln V was on average 1.0 eV from the measured one and its dE/dP 7 meV per GPa, though a soft crystal's error per GPa can be many times that."}, "notes": ["The slopes leave out spin–orbit coupling, which can change them.", "The remaining notes are on the crystal's structure and ground state.", "The gap in r²SCAN+rVV10 is typically 20 to 30% too narrow, by our tests."], "values": {"gap_slope_with_pressure_meV_per_GPa": -39.9, "gap_slope_with_log_volume_eV": 1.12, "least_direct_gap_slope_with_log_volume_eV": 1.12, "hydrostatic_bulk_modulus_GPa": 28.0}, "structure": {"cell": {"a": 8.153, "b": 9.485, "c": 10.87, "beta": 126.65}, "sites": [["Ba", "4e", 0.1417, 0.1772, 0.2573], ["W", "4e", 0.3239, 0.6787, 0.2045], ["S", "4e", 0.1069, 0.6442, 0.6227], ["S", "4e", 0.2353, 0.5128, 0.2952], ["S", "4e", 0.331, 0.6058, 0.0177], ["S", "4e", 0.37, 0.2513, 0.1126]], "relaxed_in": "r²SCAN+rVV10", "starting_structure": "a calculated one from the Alexandria database"}, "ground_state": {"method": "r²SCAN+rVV10", "program": "dft", "energy_above_hull_meV_per_atom": 51, "band_gap_eV": 2.01, "band_gap_with_spin_orbit_eV": 2.0, "magnetic_order": "none"}, "notes_on_the_results": {"notes": ["With 2% less and more volume (steps of 0.02 in ln V), and the shape and atoms relaxed, the pressure changes by +0.60 and −0.52 GPa, which is a bulk modulus of 28.0 GPa. Each 1% of volume changes a by 0.22%, b by 0.38% and c by 0.15%, and the angles too.", "The r²SCAN+rVV10 gap changes by −22 meV when squeezed and by +23 meV when stretched, so dE/d ln V is 1.12 eV and dE/dP is −39.9 meV per GPa.", "The gap stays direct, so the least direct gap has nearly the same slope."]}, "run_times": {"this_property": ["r²SCAN+rVV10 relaxation in a fixed cell, 9 runs (24 atoms, 60 k-points): from 35 s (6 steps) to 1.9 min (5 steps) on 16 vCPUs, summing to 8.7 min.", "r²SCAN+rVV10 single point with band energies, 3 runs (24 atoms, 16 k-points, bands at 57 k-points): 21 to 33 s each on 16 vCPUs (Intel Xeon), summing to 82 s.", "Together these used 2.7 vCPU-hours."]}}